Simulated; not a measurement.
{"material": "amorphous Zr₅₅Ti₄₅ oxide", "nominal_atomic_percent": {"O": 66.67, "Ti": 15.0, "Zr": 18.33}, "how_its_cells_were_made": "The learned potential PET-MAD-S 1.6 cooled 6 melts of about 100 atoms (starting temperature 3600 to 4000 K) at 79 to 88 K/ps, with its pressure corrected to DFT's, to 45% of their starting temperature, and then to 300 K in a few ps. VASP, in r²SCAN+rVV10 without spin, then relaxed each glass's atoms and volume at 0 K. Springs kept the hot anions from pairing. So fast a quench leaves more disorder than a real glass has, and the composition may really crystallise or unmix.", "cell": "Number 1 of 6. One cell's values scatter about the glass's.", "atoms_in_the_cell": {"O": 66, "Ti": 15, "Zr": 18}, "structure": {"method": "A learned potential's quench, last relaxed in r²SCAN+rVV10 by our DFT code.", "cubic_cell_side_angstrom": 10.48, "positions_angstrom": {"O": [[3.26, 4.69, 5.82], [4.98, 1.22, 4.74], [2.31, 2.49, 0.83], [5.67, 7.17, 8.09], [0.16, 3.71, 1.95], [3.14, 4.2, 2.94], [7.92, 4.29, 1.98], [1.06, 1.12, 9.52], [10.24, 8.6, 6.67], [7.99, 7.72, 8.41], [7.91, 7.87, 5.62], [1.69, 6.39, 10.36], [1.4, 6.11, 2.52], [2.92, 0.22, 8.23], [8.1, 6.96, 3.03], [1.15, 8.43, 9.07], [5.92, 5.54, 5.48], [10.19, 6.47, 8.52], [5.42, 8.11, 5.83], [5.84, 9.2, 10.15], [3.62, 0.25, 2.83], [0.8, 4.03, 9.78], [0.94, 5.17, 7.07], [0.21, 6.7, 4.65], [8.37, 2.72, 7.25], [2.81, 2.25, 5.81], [8.7, 4.8, 4.92], [4.05, 7.95, 1.07], [8.71, 1.94, 1.74], [8.0, 10.22, 6.9], [8.5, 8.85, 1.03], [7.31, 2.81, 4.34], [3.4, 9.86, 5.63], [2.04, 8.75, 3.38], [6.9, 1.49, 9.43], [8.13, 4.68, 9.74], [0.7, 8.45, 1.15], [5.88, 2.27, 6.84], [3.43, 7.76, 9.15], [3.52, 2.75, 8.54], [4.57, 1.13, 0.12], [5.71, 10.17, 7.52], [3.22, 5.24, 8.3], [7.66, 0.05, 4.11], [6.52, 6.48, 0.02], [3.76, 4.96, 0.43], [5.82, 4.67, 8.16], [2.43, 7.22, 6.81], [5.78, 5.77, 2.58], [9.27, 2.5, 9.69], [9.83, 9.23, 3.55], [0.74, 2.78, 7.18], [2.65, 10.06, 0.62], [9.66, 1.68, 4.52], [0.52, 0.39, 6.19], [9.44, 6.42, 0.95], [5.19, 2.71, 2.7], [8.28, 5.32, 7.29], [5.71, 3.71, 0.28], [9.58, 9.96, 9.11], [0.79, 3.8, 4.55], [6.57, 0.54, 1.93], [3.65, 6.91, 4.53], [1.61, 1.27, 3.68], [5.37, 8.71, 3.26], [0.15, 0.41, 1.67]], "Ti": [[2.94, 1.28, 9.92], [2.37, 8.11, 0.21], [6.74, 8.66, 7.12], [6.41, 1.38, 3.67], [7.19, 5.97, 8.73], [1.75, 10.24, 2.38], [0.8, 2.05, 5.33], [4.51, 4.12, 9.33], [1.68, 6.58, 8.36], [3.73, 8.8, 4.24], [7.19, 1.29, 7.72], [4.84, 4.38, 1.94], [7.74, 5.99, 1.46], [2.34, 3.79, 7.17], [5.09, 7.66, 9.98]], "Zr": [[4.2, 0.82, 6.77], [4.9, 10.01, 1.28], [9.26, 3.48, 3.51], [9.32, 9.99, 5.39], [0.19, 2.13, 0.58], [6.36, 7.11, 4.17], [9.58, 6.76, 6.38], [10.24, 7.42, 2.65], [1.75, 4.71, 1.04], [9.63, 8.19, 9.86], [8.63, 10.36, 2.21], [7.57, 2.84, 0.27], [0.83, 10.18, 8.09], [9.82, 4.05, 8.4], [4.28, 6.42, 6.61], [3.42, 2.18, 3.72], [1.92, 5.6, 4.43], [7.14, 3.95, 6.06]]}}, "density": {"method": "The volume that VASP's r²SCAN+rVV10 gave after the learned potential's quench.", "known_error": "It was 4% from the measured density (root mean square) in 45 oxide glasses and dense films.", "g_per_cm3": 4.93}, "thermal_conductivity": {"method": "Calculated by the harmonic theory of Allen and Feldman, in r²SCAN+rVV10 without spin, by our plane-wave PAW DFT code. That relaxed the cell's atoms again at its volume, to 0.003 eV/Å, and found its force constants by perturbation theory, at 500 eV and Γ. They were interpolated to 4×4×4 wavevectors, with the long-ranged forces of the Born charges. A mode's diffusivity sums its couplings to the others by the heat flux, and we gave that sum's delta function a Gaussian's standard deviation of 1.2 meV, which is four spacings of the lower half of the modes. The modes have Bose–Einstein statistics, and the structure is frozen at every temperature. Anharmonicity, the long free paths of sound waves, any electrons' heat and a film's interfaces are left out.", "known_error": "It usually reads low, and it failed its check on films. For about 55 bulk oxide glasses at room temperature, it gave a median 0.8 of the measured value, and 0.65 to 1.1 for eight in ten. About a quarter of those were measured as diffusivities, which we multiplied by our own heat capacities. For 19 oxide and nitride films the median was 0.8 too, but that range was 0.5 to 1.6, and it predicted the changes between one laboratory's films no better than assuming none. In–Zn and In–Ga–Zn oxides read 0.45 to 0.75, and no oxide of Hf or Zr could be checked. Other temperatures are nearly unchecked, and the cold values can be much lower still, as Si₃N₄'s was at 100 K.", "at_300_k_w_per_m_k": 1.08, "along_x_y_and_z_at_300_k_w_per_m_k": [1.13, 1.04, 1.08], "by_temperature_w_per_m_k": {"100 K": 0.486, "150 K": 0.712, "200 K": 0.879, "250 K": 0.998, "300 K": 1.08, "400 K": 1.19, "500 K": 1.25, "600 K": 1.28}}, "dielectric_response": {"method": "Perturbation theory in r²SCAN+rVV10 by our DFT code, on a shifted 2×2×2 mesh, with the ions' part from the harmonic modes at Γ. One soft mode can dominate that part in a cell.", "known_error": "These weren't themselves checked against measurements. In 356 oxide cells both constants were a median 2% above those of a method in VASP, whose static constant erred by about 25% against measured oxides. That one was 1.6 to 1.8 times too high for five of nine films with much La or Zr, and only 0.4 to 0.6 of the four highest measured constants, those of Nb₂O₅, SrTa₂O₆, LaLuO₃ and a bismuth borate.", "electronic_dielectric_constant": 5.15, "static_dielectric_constant": 26.1, "mean_born_charges_e": {"O": -2.56, "Ti": 4.81, "Zr": 5.4}}, "run_times": ["r²SCAN+rVV10 relaxation, perturbation theory with a field and Allen–Feldman sums in our DFT code (99 atoms): 854 s on 16 vCPUs (Intel Xeon)."]}